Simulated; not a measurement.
{"material": "amorphous Ta₁O₁.₅₂N₀.₆₅ on monolayer WS₂", "family": "amorphous insulators on monolayer channels", "design": {"channel": "WS2", "host": "Ta", "guest": null, "share": 0.1, "nitrogen": 0.3}, "what": "band alignment of amorphous Ta₁O₁.₅₂N₀.₆₅ and monolayer WS₂, as the mean of 16 stacks", "method": "A stack is periodic, with one perfect trigonal prismatic sheet of 12 formula units between the two faces of a film of the insulator. The film was melted and quenched alone by the learned potential PET-MAD, with every mass set to 25 u, and four hydrogens on each face, which extra anions balance (two H₂O in an oxide). Restraints kept it within 21 Å, the anions apart, and each hydrogen on an anion near its face. That potential, with D3's dispersion, laid the sheet on the film and set the stack's height. Then r²SCAN+rVV10 relaxed its atoms for up to about eight steps at Γ, and r²SCAN at one other k-point lined up the sheet and the film's middle by the potentials at their atoms. The insulator's edges are medians over 6 cells of the glass alone, which PET-MAD quenched and r²SCAN relaxed. They are from PBE0 with 1/ε∞ of exact exchange, in one snapshot of PET-MAD's zero-point and 300 K vibrations. The sheet is cut from the 2H crystal, as r²SCAN+rVV10 relaxes that. Its edges are the free sheet's in HSE06, each moved as spin–orbit coupling moves r²SCAN's. The code is our DFT code, but for the crystal, the spin–orbit shifts and the glass's ε∞, which are VASP's. The optical permittivity is from r²SCAN in VASP.", "check_against_measurements": {"summary": "This method failed its check, against 20 barriers for holes by photoemission on MoS₂ and WS₂ of one or more layers. A change of insulator was 1.31 eV off (root mean square), where 0.5 was allowed and predicting no change gives 1.28. The values were 1.0 eV off, and the worst, one each of TiO₂ and ZnO, 2.5 eV. Three changes of channel on silica were 0.95 eV off, against 0.57. Six conduction edges by internal photoemission were from 0.4 eV too low to 1.4 eV too high. These figures are from before hydrogen was tethered to the anions in the melt. The channel's gap, which the barrier for electrons subtracts, is unchecked, as are the density, the permittivity and the bonds.", "properties": {}}, "caveats": ["The barriers rest on the dipoles of the film's faces, which the potential and the assumed amount of hydrogen set, and the standard errors leave that out. The potential feels no long-range field, and nothing keeps a film unpolarised. So a stack's barriers are for the film's middle, between faces whose own can differ by 2 eV. An insulator that is grown on a sheet may meet it quite differently, and its screening of the sheet's gap isn't included.", "A stack has a gap if r²SCAN gives it over 0.3 eV at its one k-point. The others are averaged in, and the mean is unsound if they are the majority.", "By our own rule, a cell is partly crystallised if its cations' strongest Bragg peak is over half a perfect crystal's. Glassy ones have 0.15 to 0.4 of it, and some lie between.", "The hybrid's gaps of these glasses can miss those of real films by about 2 eV either way. Silica's is 9.9 eV against a measured 8.9 (Afanas'ev and Stesmans, 2000).", "The quick quench leaves defects in some films, such as molecules of water, or silicon with under four anions."], "percent_of_stacks_with_a_gap": 93.75, "channel_gap_ev": 2.09, "values": {"electron_barrier_ev": 0.352, "hole_barrier_ev": 1.37, "insulator_gap_ev": 3.812, "density_g_cm3": 7.72, "optical_permittivity": 5.346}, "standard_errors_of_sampling": {"electron_barrier_ev": 0.117, "hole_barrier_ev": 0.104, "insulator_gap_ev": 0.124, "density_g_cm3": 0.196, "optical_permittivity": 0.179}, "standard_deviation_between_stacks_ev": 0.313, "with_the_glass_edges_from": {"r2scan": {"electron_barrier_ev": 0.005, "hole_barrier_ev": 0.872}, "hse06": {"electron_barrier_ev": 0.345, "hole_barrier_ev": 1.331}, "dielectric_dependent_pbe0_at_rest": {"electron_barrier_ev": 0.501, "hole_barrier_ev": 1.444}}, "partly_crystallised_but_counted_with_the_rest": {"stacks": "0 of 16", "cells_of_the_glass": "0 of 6"}, "estimate_for_four_sheets": {"how": "No such stack was calculated. Four free sheets' edges are placed by the potentials at their outermost sheet's atoms, in the monolayer's line-up. They are from a 6×6 k-mesh, which can widen the gap by about 0.1 eV.", "electron_barrier_ev": 0.387, "hole_barrier_ev": 1.751, "channel_gap_ev": 1.674}, "definitions": "The barrier for holes is the channel's valence edge less the insulator's, and that for electrons is the insulator's conduction edge less the channel's. By our own rule, the glass's valence edge passes over one filled level for every 20 anions, which in oxides usually puts it 0.2 to 0.7 eV under the highest, and with nitrogen can put it further. Its conduction edge passes over up to as many empty levels that are spread over fewer than ten atoms.", "run_times": ["r²SCAN and HSE06 on the channel in our DFT code, 2 runs (3 to 12 atoms): 22 to 28 s each on 16 vCPUs (AMD EPYC, Intel Xeon).", "melt, quench and vibrations of the glass with PET-MAD, 6 runs (98 atoms): 1,614 to 2,679 s each on 4 vCPUs (AMD EPYC).", "r²SCAN relaxation of the glass in our DFT code, 6 runs (98 atoms): 198 to 735 s each on 16 vCPUs (AMD EPYC, Intel Xeon).", "levels of the glass in our DFT code, once with HSE06 and twice with dielectric-dependent PBE0, 6 runs (98 atoms): 195 to 745 s each on 16 vCPUs (AMD EPYC, Intel Xeon).", "melt and quench of the film with PET-MAD, 16 runs (123 atoms): 758 to 1,588 s each on 4 vCPUs (AMD EPYC, Intel Xeon).", "relaxation of the sheet on the film with PET-MAD and D3, 16 runs (159 atoms): 394 to 850 s each on 4 vCPUs (AMD EPYC).", "r²SCAN+rVV10 relaxation of the stack in our DFT code, 16 runs (159 atoms): 65 to 142 s each on 16 vCPUs (AMD EPYC, Intel Xeon)."]}